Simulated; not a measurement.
{"fragment": "TiBr2", "formula": "TiBr2", "face": "TiN(100)", "about": "Part of a network of reactions for the thermal atomic layer deposition of TiN on itself. The slab was cut from the crystal at rev-vdW-DF2's lattice (a = 4.230 Å), and is 6.4 Å thick, with its lowest 50% of atoms held and N and Ti outermost. In rev-vdW-DF2 it had the lowest surface energy of 6 endings with the film's own formula, of 6 low-index faces that aren't polar, each in its smallest cell. In rev-vdW-DF2's tests of this slab with Cl, CO and an adatom, a finer k-mesh than the energies' moved an energy of adsorption by up to 0.03 eV (1.4%), a wider cell (where the site was the same) by 0.010 eV (0.5%), and more held layers by 0.12 eV (6.2%), where the percentages are of those energies' mean size. Its low work function can bring the program's warning of density in the vacuum, but 7.5 Å more vacuum moved the energies of NH₃, NH₂ and Br by under 0.001 eV (0.1% of their binding). Vibrations are taken on a rigid slab, so by the reduced mass the stretch of a bond to one of its N, other than H's, can be a quarter or more too low.", "method": "Plane-wave PAW DFT. rev-vdW-DF2 made the structures and vibrations, from starts that learned potentials proposed, and r²SCAN+rVV10, optB88-vdW and RPBE are single points on those structures. optB88-vdW is close kin to rev-vdW-DF2, so their agreement shows little, and RPBE has no dispersion, so it binds large fragments too weakly. A star marks what is adsorbed. Each fragment is alone in its cell on a clean face, where a film that grows is crowded and rough. Energies are electronic, with no zero-point energy unless they say so. The slab is Ti48N48, with its lowest 48 atoms held, in a cell of 1.07 nm² by 22.5 Å, with a dipole correction. Its k-mesh is 2×2 shifted for structures and 3×3 for energies, which are extrapolated from a Gaussian smearing of 0.2 eV. Each energy had a search for lower electronic states. rev-vdW-DF2's also tested for a magnet, and the other methods have spin only where it found one. Free molecules and solids were relaxed in rev-vdW-DF2 too, in cells and meshes of their own, and each method has one cutoff for them and the slab. Atoms count as bonded within 1.22 times the sum of their covalent radii plus 0.1 Å, and hollows of different stacking aren't told apart. Wavenumbers are with the slab held still, so by the reduced mass the stretch of a bond to one of its atoms is too low, by up to about half where that atom is much the lighter.", "search": "The learned potential PET-MAD relaxed 112 starts, which were made by docking it at random sites. It then tried 64 changes to the lowest. Another learned potential relaxed 144 more starts. DFT relaxed 2 of the proposed structures.", "known_errors": ["Against 9 binding energies of H, O and small molecules on Ru, Rh and Ir, derived from measurements, the mean absolute error was 0.33 eV (29% of the mean size) in rev-vdW-DF2, 0.49 (43%) in r²SCAN+rVV10, 0.33 (29%) in optB88-vdW and 0.29 (25%) in RPBE. In rev-vdW-DF2, all of them were too strong. RPBE's error is mostly that of NH₃ and two alkanes, which it binds too weakly or not at all. In rev-vdW-DF2, 7 differences between them of over 0.2 eV (0.61 on average) were 25% off, and 100% had the right sign. So rev-vdW-DF2 missed our pass mark (0.2 eV and 25%, with differences under 50% off and 85% right in sign). Trends between faces are barely tested. No measured case had a halogen, a precursor or a large ligand, or was on Mo or a compound.", "In all 26 whole reactions that were checked against tabulated enthalpies (of metal halides, carbonyls and RuO₄), all four methods put the way from the gaseous precursor to the film too far uphill, by a mean 1.6 to 1.9 eV a molecule (47% to 57% of the mean size). Their spread doesn't show this error, and how it's shared among the steps is unknown.", "A random 75 early fragments were searched again, about three times as hard and from another seed. In rev-vdW-DF2 that found a state over 0.1 eV lower (3% of a mean formation energy) in 6 of them, by at most 0.8 eV. The larger ones among them had had about 50 to 65 starts on PET-MAD, where later ones have 112."], "formation_energy_eV": {"reaction": "Ti(solid) + 2 HBr(g) → TiBr2* + H2(g)", "rev-vdW-DF2": -3.82, "r²SCAN+rVV10": -4.24, "optB88-vdW": -4.08, "RPBE": -2.86, "range": "1.38 eV, 37% of their mean size (0.42 eV without RPBE)", "signs": "agree"}, "in_rev-vdW-DF2": {"bonded": "Ti to 1 N and 4 Ti; Br to 1 Ti (×2)", "bonds_to_the_slab_Å": {"Ti1–N(s)": [1.89], "Ti1–Ti(s)": [2.97, 2.97, 2.97, 2.98], "Br2–Ti(s)": [2.81], "Br3–Ti(s)": [2.81]}, "own_bonds_Å": {"Ti1–Br2": 2.44, "Ti1–Br3": 2.44}, "bader_charge_e": -0.12, "bader_charges_e": {"Ti1": 1.16, "Br2": -0.64, "Br3": -0.64}, "work_function_eV": {"clean": 3.17, "with_it": 3.92}, "d_band_centre_of_the_bonded_atoms_when_clean_eV": 0.79, "largest_move_of_a_slab_atom_Å": 0.12, "wavenumbers_cm-1": "45 48 65 89 97 102 168 345 345", "poses_and_their_eV_above_it_on_the_structures_mesh": [["Ti to 1 N and 4 Ti; Br to 1 Ti (×2)", 0.0], ["Ti to 1 N and 4 Ti; Br to 1 Ti (×2)", 0.56]], "structure_Å": "Ti1 0.00 0.00 1.92; Br2 0.45 -2.26 2.73; Br3 -0.45 2.26 2.73; Ti(s) 2.15 0.43 -0.08; Ti(s) -2.16 -0.44 -0.08; Ti(s) 0.43 -2.17 -0.07; Ti(s) -0.44 2.17 -0.07; N(s) 0.00 0.00 0.03"}, "run_times": ["a search for a fragment's poses with the learned potential PET-MAD (99 atoms): 274 s on 16 vCPUs (AMD EPYC).", "relaxations with a learned potential, and not DFT (99 atoms): 14 s on one shared H100.", "rev-vdW-DF2 relaxation of a slab, 3 runs (96 to 99 atoms): 72 to 183 s each on 16 vCPUs (AMD EPYC, Intel Xeon).", "rev-vdW-DF2 single point on a slab, with a search for lower electronic states, 3 runs (96 to 99 atoms): 50 to 624 s each on 16 vCPUs (AMD EPYC, Intel Xeon).", "r²SCAN+rVV10 single point on a slab, with a search for lower electronic states, 2 runs (96 to 99 atoms): 131 to 344 s each on 16 vCPUs (AMD EPYC, Intel Xeon).", "optB88-vdW single point on a slab, with a search for lower electronic states, 2 runs (96 to 99 atoms): 44 to 105 s each on 16 vCPUs (AMD EPYC, Intel Xeon).", "RPBE single point on a slab, with a search for lower electronic states, 2 runs (96 to 99 atoms): 47 to 73 s each on 16 vCPUs (Intel Xeon).", "rev-vdW-DF2 force constants of an adsorbate by finite differences in the DFT code (99 atoms): 576 s on 16 vCPUs (AMD EPYC)."]}